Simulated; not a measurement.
{"formula": "Mg2ZnCrN4", "space_group": "I-42m", "property": "Bader charges", "method": {"name": "r²SCAN, with Bader's analysis of the density", "program": "our DFT code", "known_error": "In our tests on over 100 crystals, our DFT code's and VASP's mean charges of an element differed by 0.01 e in the median, and by about 0.3 e at most, in perchlorates, where our DFT code's match a calculation with all the electrons."}, "notes": ["A Bader charge is not an oxidation state: in a salt it's usually smaller, and in an alloy it also counts how the atoms share the space.", "Our own script averages the atoms' charges, and gives any maximum of the density on a bond between two like atoms of a non-metal or metalloid to those atoms."], "structure": {"cell": {"a": 4.562, "c": 9.011}, "sites": [["Mg", "4d", 0, 0.5, 0.25], ["Zn", "2a", 0, 0, 0], ["Cr", "2b", 0, 0, 0.5], ["N", "8i", 0.221, 0.221, 0.3895]], "relaxed_in": "r²SCAN", "starting_structure": "a calculated one from the Alexandria database"}, "values": {"mean_charges_e": {"Mg": 1.7, "Zn": 1.11, "Cr": 1.87, "N": -1.6}, "mean_basin_volumes_Å3": {"Mg": 5.2, "Zn": 11.4, "Cr": 7.6, "N": 16.1}}, "ground_state": {"method": "r²SCAN", "program": "our DFT code", "energy_above_hull_meV_per_atom": 37, "magnetic_order": "none"}, "notes_on_the_results": {"notes": ["The remaining notes are on the crystal's structure and ground state.", "At its size, the gap in r²SCAN is typically 20 to 40% too narrow, by our tests, and can be under half the real one."]}, "run_times": {"this_property": ["Our DFT code, r²SCAN single point with Bader charges (8 atoms, 400 k-points): 11 s on 4 vCPUs (AMD EPYC)."]}}